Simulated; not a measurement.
{"formula": "AgMnCl5", "space_group": "Cc", "property": "a calculation that gave no result", "of": {"calculation": "magnetocrystalline anisotropy", "settings": {"functional": "r2SCAN", "self-consistent": false}}, "method": {"name": "magnetocrystalline anisotropy, for the crystal as relaxed in r²SCAN+U+rVV10 (U = 1.7 eV on Mn)", "program": "dft"}, "notes": ["The remaining notes are on the crystal's structure and ground state.", "r²SCAN+U+rVV10 can choose the wrong magnetic order, or give one to a crystal that really has none."], "caution": "The crystal's structure or ground state is in some doubt; see the notes after the results.", "structure": {"cell": {"a": 9.43, "b": 7.898, "c": 9.382, "beta": 110.25}, "sites": [["Ag", "4a", 0, 0.0393, 0], ["Mn", "4a", 0.2267, 0.2484, 0.7617], ["Cl", "4a", 0.088, 0.3094, 0.9148], ["Cl", "4a", 0.1793, 0.0392, 0.2657], ["Cl", "4a", 0.2819, 0.4663, 0.263], ["Cl", "4a", 0.368, 0.1915, 0.6192], ["Cl", "4a", 0.4755, 0.2319, 0.0233]], "relaxed_in": "r²SCAN+U+rVV10 (U = 1.7 eV on Mn)", "starting_structure": "a calculated one from the Alexandria database"}, "ground_state": {"method": "r²SCAN+U+rVV10", "program": "dft", "energy_above_hull_meV_per_atom": 37, "magnetic_order": "antiferromagnetic"}, "notes_on_the_results": {"notes": ["The anisotropy is not settled, since spin–orbit coupling cants the spins or mixes the levels too strongly for second variation to hold. Second variation gives K = 3.16 MJ/m³, which isn't given as a value. Spin–orbit coupling is added to the collinear state by second variation. In r²SCAN the spin moments within atomic spheres are Ag ±0.35, Mn ±3.58, Cl5 ±0.15, Cl1 ±0.09, Cl3 ±0.15, Cl2 ±0.08 μB. This calculation leaves out the U, so its moments and gap differ from the ground state's. The magnetic atoms are taken to be those of Mn. Without spin–orbit coupling, and on a rough k-mesh, the gap is about 0.5 eV. The finest k-mesh has 384 points, with 180 empty bands and a smearing of 0.05 eV.", "The remaining notes are on the crystal's structure and ground state.", "The crystal's relaxation moved far from the starting structure.", "The crystal's relaxation began in space group C2/c with 14 atoms in the primitive cell, and didn't keep that symmetry.", "The crystal has moments on Ag, which has no U, and in our tests on such compounds the gap in r²SCAN+U+rVV10 was typically a third of HSE06's."]}, "run_times": {"this_calculation": ["r²SCAN single point with force-theorem magnetic anisotropy, 2 runs (14 atoms, 48 k-points, spin-polarised): 2.5 min and 7.7 min (384-point k-mesh for the non-self-consistent bands) on 16 vCPUs.", "pymatgen, Ewald sums of magnetic dipoles: 1 s on 4 vCPUs (Intel Xeon).", "Together these used 2.7 vCPU-hours."]}}